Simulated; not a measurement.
{"material": "amorphous SiO₂/largely crystalline HfO₂ with an oxide layer of 50% Li and 50% Sr", "family": "dipole layers between amorphous silica and largely crystalline hafnia", "design": {"dopant": "Sr", "codopant": "Li", "share": 50}, "added_cations_1e14_per_cm2": {"Li": 3.63, "Sr": 3.63}, "method": "Learned potentials made this structure. NEP89 quenched the two films, and PET-MAD relaxed them, and then, with every mass set to 25 u, melted the middle of the stack at 5000 K, held it at 3200 K for 4.5 ps, cooled it to 1400 K in 9 ps and then to 100 K, and relaxed it. r²SCAN at 500 eV (PAW, Γ point, dipole correction) then relaxed it for up to 12 steps, towards 0.12 eV/Å. Atoms tagged 0 stayed where the potentials put them, and those tagged 2 moved as one body. The undoped stacks' and crystalline oxides' values were calculated beforehand in the DFT code, with the same PAW files. A threshold shift is the vacuum step of a blank, which is the same stack with a layer of HfO₂, less this stack's.", "check_against_measurements": "This method missed its check: for six elements, differences between mean shifts were 0.32 V off, where 0.25 was allowed and predicting no change gives 0.44. That supports a large change's direction, and not its size. The other quantities are unchecked. No measured shift was compared for Li. Measured with Sr alone, in other stacks: the most negative of five caps of unknown dose (Kirsch et al., Applied Physics Letters, 2008), whose shifts were 0.25 to 0.6 V in size (Sivasubramani et al., VLSI Symposium 2007).", "limits": "There is no silicon channel, gate metal or fixed charge, and the layer was put at the interface by hand. The potentials have no explicit long-range electrostatics. PET-MAD's energies favour large dipoles more than r²SCAN's do, so it probably exaggerates differences between layers. The slab's free faces can set its gap. The melt's height is fixed by an assumed volume for each oxide, which the added thickness mostly repeats.", "note": "This is one small glass. Its step scatters from glass to glass by 0.6 to 1.2 V, depending on the layer, so only the mean of many is a prediction. A state's shares are as the DFT code divides it among the atoms, and another division would give other shares.", "zero_of_the_shifts": "The blank only adds HfO₂ to HfO₂, which should shift nothing, yet its vacuum step lies 0.26 ± 0.05 V from that of the stack with no layer, for an unknown cause. So the zero of these shifts is unsure by about that much, and those from the blank were mostly more negative than the measured ones.", "threshold_shift_of_all_cells_V": {"mean": -0.884, "standard_error": 0.082, "cells": 128, "mean_from_the_stack_with_no_layer": -0.619}, "r2SCAN": {"vacuum_step_hafnia_less_silica_eV": -0.251, "slab_gap_eV": 4.219, "highest_filled_state_shares": {"O": 0.95, "Si": 0.0, "Hf": 0.04, "Sr": 0.0, "Li": 0.0}, "lowest_empty_state_shares": {"O": 0.61, "Si": 0.37, "Hf": 0.0, "Sr": 0.01, "Li": 0.0}, "threshold_shift_V": -1.015, "largest_force_left_eV_per_angstrom": 0.111, "dopants": {"Li": {"effective_coordination_number": 3.01, "oxygen_bond_angstrom": 1.941, "share_of_its_oxygens_on_Si": 0.75, "share_of_its_oxygens_on_Hf": 0.58}, "Sr": {"effective_coordination_number": 5.27, "oxygen_bond_angstrom": 2.537, "share_of_its_oxygens_on_Si": 0.76, "share_of_its_oxygens_on_Hf": 0.41}}, "Si_O_Si_bridges": 40, "oxygens_on_one_Si": 16, "O_O_bonds": 0}, "structure_from_the_learned_potentials": {"cell_angstrom": [10.5, 10.5, 28.0], "elements": "O O Si O O O O O O Si Si O Si Si Si O O O Si O O O Si O O O Si Si O O Si O O O Si O Si O O Si O O O O O Si O Si O Si Si O O Si Si Si O O O O O Si O O O O Si Si O O O O Hf O O Hf Hf O O Hf O O O Hf O O O O O O O O O Hf O O O Hf Hf O O Hf O Hf O O Hf O Hf O Hf O O O Hf O Hf Hf O O O O O Hf Hf O Hf Hf Hf Hf O O O O O O Hf O O O O Hf O O Sr Li O Li Sr Sr O Sr O O O Li O Li", "tags": "01111011100000101111101111100001011011100010001001100011011011101101010121122121111122211211222211222111122221212111122222112112111111221122222211111111111111", "positions_angstrom": [[4.499, 5.243, 8.027], [1.799, 3.1, 9.966], [1.995, 6.833, 10.612], [7.857, 0.1, 11.835], [0.221, 7.832, 17.158], [5.368, 9.921, 7.857], [9.521, 2.55, 16.068], [10.138, 1.186, 11.31], [4.884, 4.467, 10.621], [0.792, 3.009, 8.678], [7.914, 2.068, 6.403], [8.447, 5.785, 8.537], [2.76, 0.124, 5.663], [0.438, 2.083, 5.893], [7.712, 6.782, 9.58], [2.792, 8.955, 5.25], [9.945, 9.061, 11.29], [6.112, 6.639, 9.652], [8.07, 2.582, 15.239], [5.358, 9.011, 15.006], [10.163, 10.265, 13.506], [0.823, 3.657, 5.508], [3.498, 9.208, 11.438], [6.164, 1.066, 9.884], [3.938, 6.806, 14.339], [7.935, 2.666, 11.194], [1.49, 3.887, 11.462], [3.788, 9.513, 8.051], [1.086, 4.467, 7.959], [6.609, 2.054, 5.398], [2.963, 7.455, 6.081], [4.701, 8.52, 12.371], [4.731, 3.863, 5.773], [2.31, 8.066, 11.627], [4.73, 5.665, 9.596], [4.02, 1.155, 5.245], [9.657, 7.814, 10.357], [7.689, 1.322, 14.416], [3.142, 0.099, 12.102], [8.201, 5.135, 7.08], [9.337, 1.757, 5.65], [6.716, 5.608, 6.511], [10.388, 3.719, 11.76], [8.079, 3.522, 7.108], [2.84, 0.066, 7.282], [6.01, 0.874, 8.273], [3.377, 6.571, 9.834], [5.057, 2.26, 5.931], [9.622, 5.495, 6.31], [9.529, 2.63, 10.919], [6.912, 1.364, 11.397], [3.342, 8.028, 7.558], [1.396, 0.926, 5.203], [5.08, 5.308, 6.498], [0.022, 8.972, 14.521], [5.199, 7.854, 13.828], [7.493, 1.018, 7.594], [2.465, 3.166, 12.467], [8.635, 6.626, 10.97], [1.676, 6.366, 6.097], [0.6, 7.228, 9.841], [3.919, 5.473, 15.314], [9.82, 2.909, 9.353], [4.261, 6.503, 5.7], [3.642, 9.522, 9.746], [2.396, 4.919, 15.245], [0.707, 5.04, 6.447], [9.482, 10.401, 12.043], [0.707, 1.94, 7.475], [1.697, 5.496, 11.479], [5.08, 1.998, 7.544], [5.726, 1.867, 12.307], [8.97, 4.784, 21.258], [5.429, 10.343, 19.032], [5.073, 4.359, 15.095], [3.718, 2.197, 22.364], [7.218, 2.198, 22.366], [1.654, 2.344, 18.449], [5.467, 6.146, 22.739], [1.853, 9.115, 17.375], [1.969, 10.373, 19.087], [7.316, 5.204, 17.171], [8.93, 2.336, 18.768], [8.937, 9.012, 17.444], [0.214, 8.92, 20.982], [8.971, 3.341, 22.788], [3.718, 8.919, 20.979], [1.447, 9.434, 15.245], [8.011, 4.057, 14.579], [3.722, 6.198, 20.78], [3.737, 2.987, 17.234], [0.083, 10.453, 17.206], [7.212, 8.918, 20.981], [8.963, 10.032, 21.265], [7.216, 6.199, 20.78], [8.964, 0.898, 22.738], [1.914, 7.675, 18.954], [0.286, 6.39, 18.648], [5.466, 10.036, 21.268], [7.223, 3.669, 20.972], [1.967, 3.339, 22.781], [0.118, 1.134, 18.765], [5.441, 7.668, 18.848], [5.514, 3.962, 17.312], [9.007, 5.056, 19.18], [0.218, 6.2, 20.779], [5.471, 4.786, 21.257], [5.467, 0.901, 22.744], [0.215, 7.443, 22.368], [8.959, 7.546, 18.893], [3.717, 7.444, 22.368], [0.132, 7.513, 13.893], [8.962, 8.587, 22.792], [5.54, 2.374, 18.743], [8.869, 3.912, 17.498], [5.474, 5.071, 19.082], [7.172, 6.554, 18.689], [0.216, 2.196, 22.362], [1.966, 6.144, 22.735], [3.72, 3.668, 20.97], [1.966, 0.897, 22.735], [0.214, 0.949, 20.779], [6.451, 6.887, 13.615], [7.148, 1.157, 18.606], [7.213, 7.443, 22.369], [7.134, 2.688, 16.753], [1.853, 3.638, 16.838], [1.966, 10.031, 21.263], [5.422, 9.07, 17.271], [3.646, 6.607, 18.689], [2.054, 5.137, 18.972], [7.186, 10.377, 17.075], [1.694, 2.27, 15.486], [8.872, 10.287, 19.147], [3.724, 0.949, 20.781], [1.966, 8.587, 22.791], [3.682, 1.342, 18.577], [3.715, 0.118, 17.016], [7.214, 0.949, 20.782], [0.218, 3.669, 20.968], [5.463, 8.59, 22.797], [1.97, 4.783, 21.257], [8.967, 6.146, 22.737], [5.469, 3.343, 22.783], [8.484, 6.507, 14.779], [1.839, 3.492, 14.114], [0.117, 4.893, 17.128], [7.388, 10.158, 15.033], [6.198, 4.334, 12.86], [3.891, 2.038, 10.792], [4.183, 5.651, 16.941], [3.347, 0.571, 14.506], [8.5, 8.208, 9.223], [7.186, 7.877, 17.057], [9.1, 8.99, 15.385], [1.917, 7.046, 13.63], [3.596, 8.095, 17.157], [0.164, 1.145, 15.51]]}, "structure_after_r2SCAN": {"cell_angstrom": [10.5, 10.5, 28.0], "elements": "O O Si O O O O O O Si Si O Si Si Si O O O Si O O O Si O O O Si Si O O Si O O O Si O Si O O Si O O O O O Si O Si O Si Si O O Si Si Si O O O O O Si O O O O Si Si O O O O Hf O O Hf Hf O O Hf O O O Hf O O O O O O O O O Hf O O O Hf Hf O O Hf O Hf O O Hf O Hf O Hf O O O Hf O Hf Hf O O O O O Hf Hf O Hf Hf Hf Hf O O O O O O Hf O O O O Hf O O Sr Li O Li Sr Sr O Sr O O O Li O Li", "tags": "01111011100000101111101111100001011011100010001001100011011011101101010121122121111122211211222211222111122221212111122222112112111111221122222211111111111111", "positions_angstrom": [[4.499, 5.243, 8.027], [1.779, 3.059, 9.958], [1.955, 6.859, 10.554], [7.778, 0.165, 11.718], [-0.18, 8.159, 16.78], [5.368, 9.921, 7.857], [9.218, 2.625, 16.177], [10.024, 1.222, 10.96], [4.843, 4.513, 10.61], [0.792, 3.009, 8.678], [7.914, 2.068, 6.403], [8.447, 5.785, 8.537], [2.76, 0.124, 5.663], [0.438, 2.083, 5.893], [7.691, 6.808, 9.539], [2.792, 8.955, 5.25], [9.906, 9.147, 11.123], [6.095, 6.661, 9.615], [7.888, 2.746, 15.154], [5.138, 9.249, 14.714], [10.089, 10.529, 13.254], [0.823, 3.657, 5.508], [3.374, 9.3, 11.337], [6.118, 1.126, 9.864], [3.716, 7.068, 14.016], [7.878, 2.762, 11.125], [1.463, 3.882, 11.409], [3.788, 9.513, 8.051], [1.086, 4.467, 7.959], [6.609, 2.054, 5.398], [2.963, 7.455, 6.081], [4.674, 8.678, 12.109], [4.731, 3.863, 5.773], [2.226, 8.111, 11.557], [4.708, 5.708, 9.58], [4.02, 1.155, 5.245], [9.632, 7.852, 10.262], [7.698, 1.584, 14.148], [2.954, 0.191, 11.958], [8.201, 5.135, 7.08], [9.337, 1.757, 5.65], [6.716, 5.608, 6.511], [10.37, 3.678, 11.754], [8.079, 3.522, 7.108], [2.84, 0.066, 7.282], [6.01, 0.874, 8.273], [3.36, 6.614, 9.809], [5.057, 2.26, 5.931], [9.622, 5.495, 6.31], [9.46, 2.72, 10.808], [6.856, 1.464, 11.366], [3.342, 8.028, 7.558], [1.396, 0.926, 5.203], [5.08, 5.308, 6.498], [-0.221, 9.233, 14.294], [5.047, 8.045, 13.598], [7.493, 1.018, 7.594], [2.429, 3.203, 12.454], [8.617, 6.689, 10.927], [1.676, 6.366, 6.097], [0.571, 7.252, 9.757], [3.598, 5.751, 14.985], [9.79, 3.106, 9.281], [4.261, 6.503, 5.7], [3.568, 9.576, 9.684], [2.039, 5.31, 14.913], [0.707, 5.04, 6.447], [9.406, 10.502, 11.806], [0.707, 1.94, 7.475], [1.633, 5.489, 11.363], [5.08, 1.998, 7.544], [5.664, 1.97, 12.26], [8.522, 5.207, 20.876], [5.001, 10.735, 18.656], [4.697, 4.574, 14.788], [3.271, 2.621, 21.981], [6.771, 2.622, 21.983], [1.184, 2.752, 18.122], [5.02, 6.57, 22.356], [1.476, 9.485, 17.097], [1.565, 10.8, 18.727], [6.846, 5.522, 16.853], [8.414, 2.795, 18.58], [8.531, 9.39, 17.098], [-0.233, 9.344, 20.6], [8.523, 3.765, 22.405], [3.27, 9.343, 20.596], [1.176, 9.729, 15.009], [7.97, 4.287, 14.652], [3.274, 6.622, 20.397], [3.28, 3.365, 16.904], [-0.294, 10.745, 16.892], [6.765, 9.342, 20.598], [8.515, 10.456, 20.883], [6.768, 6.623, 20.397], [8.516, 1.322, 22.355], [1.504, 8.055, 18.624], [-0.133, 6.793, 18.275], [5.018, 10.46, 20.886], [6.775, 4.093, 20.589], [1.52, 3.763, 22.399], [-0.409, 1.588, 18.336], [5.044, 8.059, 18.479], [5.096, 4.281, 17.006], [8.566, 5.502, 18.801], [-0.229, 6.624, 20.396], [5.023, 5.21, 20.874], [5.019, 1.325, 22.362], [-0.233, 7.866, 21.986], [8.552, 7.965, 18.551], [3.269, 7.868, 21.986], [-0.092, 7.769, 13.681], [8.514, 9.011, 22.41], [5.099, 2.758, 18.413], [8.43, 4.304, 17.199], [5.014, 5.471, 18.731], [6.759, 6.936, 18.323], [-0.231, 2.62, 21.979], [1.518, 6.568, 22.352], [3.273, 4.092, 20.587], [1.519, 1.321, 22.352], [-0.234, 1.373, 20.396], [6.281, 7.036, 13.468], [6.706, 1.526, 18.252], [6.765, 7.867, 21.987], [6.742, 2.93, 16.455], [1.392, 4.043, 16.557], [1.518, 10.455, 20.88], [5.037, 9.42, 16.901], [3.256, 6.98, 18.308], [1.631, 5.523, 18.506], [6.793, 10.715, 16.706], [1.202, 2.678, 15.189], [8.432, 10.707, 18.756], [3.276, 1.373, 20.398], [1.518, 9.01, 22.408], [3.232, 1.714, 18.221], [3.314, 0.486, 16.656], [6.766, 1.373, 20.399], [-0.229, 4.093, 20.585], [5.016, 9.014, 22.414], [1.522, 5.207, 20.874], [8.519, 6.57, 22.354], [5.021, 3.767, 22.4], [8.34, 6.786, 14.652], [1.486, 3.87, 13.887], [-0.361, 5.286, 16.735], [7.082, 10.416, 14.642], [6.118, 4.478, 12.803], [3.89, 2.087, 10.718], [3.87, 6.003, 16.58], [2.84, 1.046, 14.226], [8.467, 8.216, 9.125], [6.822, 8.205, 16.693], [8.788, 9.312, 15.024], [1.705, 7.31, 13.584], [3.204, 8.44, 16.8], [-0.208, 1.395, 15.211]]}, "run_times": ["melt and quench of 2 cells with the learned potential PET-MAD, 64 runs (158 atoms): 2,682 to 5,552 s each on 4 vCPUs (AMD EPYC, Intel Xeon).", "r²SCAN relaxation, 128 runs (158 atoms): 75 to 1,528 s each on 16 vCPUs (AMD EPYC, Intel Xeon).", "HSE06 single point, 4 runs (158 atoms): 374 to 922 s each on 16 vCPUs (AMD EPYC, Intel Xeon)."]}